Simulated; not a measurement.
{"formula": "TiZn7", "space_group": "R-3m", "property": "plasma frequency and Fermi velocity", "method": {"name": "r²SCAN", "program": "The DFT code and BoltzTraP2 26.3.1", "known_error": "In our tests on 28 metals, its plasma frequencies missed the measured ones by 13% in the median and were mostly too high, most of all in the magnets Fe and FeSn, at 1.7 and 2.6 times the measured."}, "notes": ["BoltzTraP2 interpolated the bands from 512 irreducible k-points. The sums over the Fermi surface are at 300 K, without spin–orbit coupling. The plasma frequency is Drude's, unscreened. All electrons are taken to have one mean free path λ, which isn't calculated. Correlations that make electrons heavier are left out."], "values": {"plasma_frequency_eV": 4.11, "rms_fermi_velocity_1e5_m_per_s": 4.77, "resistivity_times_mean_free_path_1e-16_ohm_m2": 15.5, "lowest_plasma_frequency_eV": 3.41, "highest_plasma_frequency_eV": 4.42, "resistivity_times_mean_free_path_along_best_axis_1e-16_ohm_m2": 13.6, "resistivity_times_mean_free_path_along_worst_axis_1e-16_ohm_m2": 21.6}, "structure": {"cell": {"a": 4.218, "c": 22.605}, "sites": [["Ti", "3a", 0, 0, 0], ["Zn", "3b", 0, 0, 0.5], ["Zn", "6c", 0, 0, 0.1241], ["Zn", "6c", 0, 0, 0.26], ["Zn", "6c", 0, 0, 0.384]], "relaxed_in": "r²SCAN", "starting_structure": "a calculated one from the Alexandria database"}, "ground_state": {"method": "r²SCAN", "program": "dft", "energy_above_hull_meV_per_atom": 71, "magnetic_order": "none"}, "notes_on_the_results": {"notes": ["The plasma frequency is 4.42 eV in the ab plane and 3.41 along c, with a root mean square of 4.11. On their own k-mesh, these sums have 0.41 states per eV and atom at the Fermi level.", "The resistivity times λ is 13.6 × 10⁻¹⁶ Ω m² in the ab plane and 21.6 along c, with a harmonic mean of 15.5."]}, "run_times": {"this_property": ["r²SCAN single point with band energies (8 atoms, 400 k-points, bands at 80 k-points): 15 s on 4 vCPUs (Intel Xeon).", "r²SCAN single point with band energies, 4 runs (8 atoms, 400 k-points): from 7 s (bands at 320 k-points) to 24 s (bands at 512 k-points) on 16 vCPUs, summing to 59 s.", "BoltzTraP2, band interpolation and Boltzmann transport, 3 runs (8 atoms, 5 bands): from 8 s (213 irreducible k-points) to 9 s (80 irreducible k-points) on 4 vCPUs (Intel Xeon), summing to 25 s.", "Together these used 18 vCPU-minutes."]}}